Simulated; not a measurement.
{"formula": "NpVF6", "space_group": "Fm-3m", "property": "magnetic ground state among collinear orders", "method": {"name": "r²SCAN+U (U = 1 eV on Np and 1 eV on V)", "program": "dft", "known_error": "On oxides and halides with a U in our tests, it told rightly whether a magnet has a net moment or is an antiferromagnet in 158 of 184, missed measured ordered moments by 0.3 μB on average, and gave an order to 10 of 11 that really have none."}, "notes": ["The moments are spins alone, and a site's is that within a sphere whose radius is about 0.4 of its atom's shortest bond.", "The values with spin–orbit coupling rest on a further run, with no atom moved and the spins started along c. All the others leave it out. A small change in an actinide's spin doesn't show that the coupling matters little.", "The moments on neptunium are the spins alone, without the orbital moment, which opposes the spin and is usually as large or larger. The real moments on neptunium, and their order, may be quite different, or they may vanish.", "In our tests on five chlorides and bromides, the gap in r²SCAN with a U was up to 1.5 eV too narrow. We have tested no fluoride, whose gap may be several eV too narrow.", "With spin–orbit coupling a gap in r²SCAN+U is usually too narrow, so it needn't be nearer the real one than the gap without."], "caution": "Some of these results are doubtful; see the notes after them.", "values": {"magnetic_order": "ferromagnetic", "kind_of_order_is_decided_in_this_method": true, "net_moment_μB_per_formula_unit": 6.0, "magnetisation_T": 0.46, "site_moments_μB": {"Np": 2.7, "V": 2.19}, "with_spin_orbit": {"sizes_of_spin_moments_μB": {"Np": 2.56, "V": 2.19}, "net_spin_moment_μB_per_formula_unit": 5.87}, "without_it_on_the_same_k_points": {"sizes_of_spin_moments_μB": {"Np": 2.7, "V": 2.19}, "net_spin_moment_μB_per_formula_unit": 6.0}, "list_of_orders": [{"order": "parallel spins", "energy_meV_per_magnetic_atom": 0}, {"order": "spins opposed in 1/3 of the Np–V pairs at 4.24 Å", "energy_meV_per_magnetic_atom": 4.3}, {"order": "spins opposed in half of the Np–V pairs at 4.24 Å", "energy_meV_per_magnetic_atom": 6.7}, {"order": "spins opposed in 2/3 of the Np–V pairs at 4.24 Å", "energy_meV_per_magnetic_atom": 9.3}, {"order": "Np opposed to V (spins opposed in all of the Np–V pairs at 4.24 Å)", "energy_meV_per_magnetic_atom": 19.6}]}, "structure": {"cell": {"a": 8.48}, "sites": [["Np", "4a", 0, 0, 0], ["V", "4b", 0.5, 0.5, 0.5], ["F", "24e", 0.258, 0, 0]], "relaxed_in": "r²SCAN+U (U = 1 eV on Np and 1 eV on V)", "starting_structure": "a calculated one from the Alexandria database"}, "ground_state": {"method": "r²SCAN+U", "program": "dft", "energy_above_hull_meV_per_atom": 137}, "notes_on_the_results": {"notes": ["By their coarse meshes of k-points, the list's energies can be several meV off.", "The pairs that F bridges at over 140° are Np–F–V at 4.24 Å (180°).", "This is the lowest state found from seven collinear starts. The list's distances and energies, per Np or V atom, are from rougher runs with fewer k-points, on the structure relaxed from parallel spins. With the two compared states relaxed and with the full k-points, the best other state lies 3.8 meV per Np or V atom higher. The list leaves out the state without moments, which lies at +2952.", "The electrons with a U may settle in several states, and this is the lowest that a search found in this cell."]}}